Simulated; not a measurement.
{"formula": "C5H16Cl2O9P2Zn", "space_group": "P-1", "property": "band gap under pressure", "method": {"name": "r²SCAN+rVV10, from cells of slightly less and more volume with the shape and atoms relaxed, at 0 K", "program": "dft", "known_error": "In our tests of r²SCAN on nine mostly stiff crystals without moments, the gap's dE/d ln V was on average 1.0 eV from the measured one and its dE/dP 7 meV per GPa, though a soft crystal's error per GPa can be many times that."}, "notes": ["The remaining notes are on the crystal's structure and ground state.", "The gap in r²SCAN+rVV10 is typically 20 to 30% too narrow, by our tests."], "structure": {"cell": {"a": 7.259, "b": 8.28, "c": 11.624, "alpha": 95.6, "beta": 98.31, "gamma": 92.41}, "sites": [["Zn", "1a", 0, 0, 0], ["Zn", "1e", 0.5, 0.5, 0], ["H", "2i", 0.0118, 0.3092, 0.1524], ["H", "2i", 0.0593, 0.2509, 0.3593], ["H", "2i", 0.0811, 0.4612, 0.4071], ["H", "2i", 0.1536, 0.5899, 0.7723], ["H", "2i", 0.2529, 0.3703, 0.3314], ["H", "2i", 0.2376, 0.6787, 0.4989], ["H", "2i", 0.3128, 0.0174, 0.1461], ["H", "2i", 0.2972, 0.5545, 0.1685], ["H", "2i", 0.3279, 0.1737, 0.0871], ["H", "2i", 0.3312, 0.7807, 0.9295], ["H", "2i", 0.3668, 0.9666, 0.5398], ["H", "2i", 0.4136, 0.6199, 0.6072], ["H", "2i", 0.477, 0.6674, 0.1922], ["H", "2i", 0.4783, 0.8049, 0.0411], ["H", "2i", 0.4736, 0.6928, 0.4778], ["H", "2i", 0.462, 0.0919, 0.3486], ["C", "2i", 0.0056, 0.599, 0.7773], ["C", "2i", 0.1041, 0.3698, 0.3373], ["C", "2i", 0.1097, 0.1784, 0.7404], ["C", "2i", 0.3798, 0.7064, 0.5432], ["C", "2i", 0.3989, 0.8777, 0.6022], ["P", "2i", 0.0611, 0.3159, 0.8687], ["P", "2i", 0.2715, 0.0231, 0.789], ["O", "2i", 0.0576, 0.7832, 0.0659], ["O", "2i", 0.0676, 0.556, 0.1902], ["O", "2i", 0.1835, 0.9451, 0.8806], ["O", "2i", 0.2384, 0.105, 0.1183], ["O", "2i", 0.2414, 0.3939, 0.9308], ["O", "2i", 0.2638, 0.8883, 0.6825], ["O", "2i", 0.4314, 0.5556, 0.1659], ["O", "2i", 0.4505, 0.7418, 0.9632], ["O", "2i", 0.4635, 0.105, 0.8212], ["Cl", "2i", 0.107, 0.9186, 0.3312], ["Cl", "2i", 0.2096, 0.2915, 0.6383]], "relaxed_in": "r²SCAN+rVV10", "starting_structure": "a measured one from the Crystallography Open Database"}, "values": {"gap_slope_with_pressure_meV_per_GPa": null, "gap_slope_with_log_volume_eV": null, "least_direct_gap_slope_with_log_volume_eV": null, "hydrostatic_bulk_modulus_GPa": null}, "ground_state": {"method": "r²SCAN+rVV10", "program": "dft", "energy_above_hull_meV_per_atom": 146, "band_gap_eV": 5.05, "magnetic_order": "none"}, "notes_on_the_results": {"notes": ["Under pressure the structure rearranges, with atoms moving by up to 0.13 Å, so the numbers that follow may be far off, and don't count as results. With 2% less and more volume (steps of 0.02 in ln V), and the shape and atoms relaxed, the pressure changes by +0.30 and −0.25 GPa, which is a bulk modulus of 13.8 GPa. Each 1% of volume changes a by 0.27%, b by −0.02% and c by 0.68%, and the angles too. The r²SCAN+rVV10 gap changes by −2 meV when squeezed and by 0 meV when stretched, so dE/d ln V is 0.07 eV and dE/dP is −4.8 meV per GPa. The least direct gap changes by −2 meV when squeezed and by −6 meV when stretched. Those make no single slope. The squeezed side alone gives a dE/d ln V of 0.11 eV and the stretched side −0.29, and neither counts as a result."]}, "run_times": {"this_property": ["r²SCAN+rVV10 relaxation in a fixed cell, 11 runs (70 atoms, 60 k-points): from 45 s (1 step) to 2.9 min (10 steps) on 16 vCPUs, summing to 18 min.", "r²SCAN+rVV10 single point with band energies, 3 runs (70 atoms, 18 k-points): from 23 s (bands at 36 k-points) to 39 s (bands at 48 k-points) on 16 vCPUs (AMD EPYC), summing to 88 s.", "Together these used 5.2 vCPU-hours."]}}